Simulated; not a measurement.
{"formula": "AlSb2O6", "space_group": "P321", "property": "relaxed structure and formation energy", "method": {"name": "r²SCAN", "program": "our DFT code", "known_error": "On oxides and halides in our tests, it missed measured formation enthalpies by 0.07 eV per atom and volumes by 1% on average. Its competing phases and elements may have used any of our builds. Put on one zero, their energies agreed within 0.13 meV per atom in nine of ten, but about one magnetic run in fifty ended in another state."}, "notes": ["A learned potential took the relaxation's first steps, and DFT finished it. No distortion of lower symmetry was looked for, except any that an order of spins or orbitals brings, so the crystal may be unstable against one.", "The values with spin–orbit coupling rest on a further run, with no atom moved. All the others leave it out. In our tests on six compounds, our DFT code and VASP differed by 0.01 eV per atom on average in the coupling's effect on the formation energy.", "The hull is built from a list of measured and predicted phases of these elements, in the same method. Most of those were relaxed by a learned potential and then loosely by DFT, which in a few left the potential's cell as it was.", "The states at the Fermi level are averaged over about 0.1 eV.", "A label such as Al1 counts that element's sites, in the structure's order.", "The formation energy is relative to fcc Al, rhombohedral Sb and O₂ molecules.", "Our list of phases has no other structure of this formula, so none was compared."], "caution": "Some of these results are doubtful; see the notes after them.", "values": {"formation_energy_eV_per_atom": -1.932, "energy_above_hull_meV_per_atom": 110, "cohesive_energy_eV_per_atom": 4.79, "band_gap_eV": 0.0, "states_at_fermi_level_per_eV_per_atom": 0.17, "unenhanced_sommerfeld_coefficient_mJ_per_K2_per_mol_of_atoms": 0.4, "density_g_per_cm3": 6.09, "volume_Å3_per_atom": 11.1, "magnetic_order": "none", "formation_energy_with_spin_orbit_eV_per_atom": -1.922, "band_gap_with_spin_orbit_eV": 0.0, "states_at_fermi_level_with_spin_orbit_per_eV_per_atom": 0.17, "dimensions_of_bonding": 3, "is_polar": false, "nearest_neighbours_Å": {"Al–O": 1.9, "Sb–O": 1.98}, "neighbours": {"Al1 and Al2": "6 O at 1.90 to 1.92 Å [AlO₆ octahedron, angles 82 to 94°]", "Sb1": "6 O (2 at 2.10, 2 at 2.14 and 2 at 2.17 Å) [SbO₆ octahedron, angles 73 to 96°]", "Sb2": "6 O (2 at 1.98, 2 at 2.00 and 2 at 2.03 Å) [SbO₆ octahedron, angles 77 to 100°]", "O1, O2 and O3": "1 Al at 1.90 to 1.92 Å and 2 Sb at 1.98 to 2.17 Å"}, "shortest_distances_of_other_pairs_Å": {"Al–Sb": 3.02, "Sb–Sb": 3.7}, "lowest_mixture_of_other_formulas": [{"formula": "AlSbO4", "space_group": "I4_1md", "share_of_atoms": 0.667, "formation_energy_eV_per_atom": -2.314, "structure_is_from": "OQMD"}, {"formula": "SbO2", "space_group": "C2/c", "share_of_atoms": 0.333, "formation_energy_eV_per_atom": -1.499, "structure_is_from": "the Materials Project"}], "energy_above_that_mixture_meV_per_atom": 110}, "structure": {"cell": {"a": 8.619, "c": 4.657}, "sites": [["Al", "1a", 0, 0, 0], ["Al", "2d", "1/3", "2/3", 0.4929], ["Sb", "3e", 0.364, 0, 0], ["Sb", "3f", 0.698, 0, 0.5], ["O", "6g", 0.0981, 0.2101, 0.2282], ["O", "6g", 0.1216, 0.5871, 0.2732], ["O", "6g", 0.2229, 0.4507, 0.715]], "relaxed_in": "r²SCAN", "before_relaxation": {"source": "a calculated one from the Alexandria database", "space_group": "P321", "cell": {"a": 8.716, "c": 4.702}, "sites": [["Al", "1a", 0, 0, 0], ["Al", "2d", "1/3", "2/3", 0.4922], ["Sb", "3e", 0.3634, 0, 0], ["Sb", "3f", 0.6976, 0, 0.5], ["O", "6g", 0.0971, 0.2099, 0.2276], ["O", "6g", 0.1221, 0.5872, 0.2724], ["O", "6g", 0.223, 0.4515, 0.7147]]}}, "notes_on_the_results": {"notes": ["Through its 6 O, each Al shares edges with 3 Sb, and corners with 6 Sb. Through its 6 O, Sb1 shares an edge with 1 Al, and corners with 4 Al and 6 Sb (Sb–O–Sb 127 to 128°). Through its 6 O, Sb2 shares edges with 2 Al, and corners with 2 Al and 6 Sb (Sb–O–Sb 127 to 128°).", "No lower state came from starting with parallel or opposed spins.", "Its Fermi level lies about 2.2 eV above a gap of about 0.8 eV, with 3 electrons between them for every 27 atoms, and about 0.9 eV below a gap of about 0.3 eV, with 3 holes between them for every 27 atoms.", "By the formula's charges, its Sb has a partly filled s shell, so in the real crystal those ions may split into two valences and open a gap. In our tests BaBiO₃, SrBiO₃ and BiO₂ were metals with one Bi site, but had gaps in lower forms with two."]}, "run_times": {"relaxation_and_ground_state": ["The learned potential PET-MAD, first guess at the structure, which DFT may not use (27 atoms): 23 s on 4 vCPUs (Intel Xeon).", "Our DFT code, r²SCAN single point, 3 runs (27 atoms): from 21 s (84 k-points, light settings) to 46 s (36 k-points, spin-polarised) on 4 vCPUs (Intel Xeon), summing to 93 s.", "Our DFT code, r²SCAN single point, 8 runs: from 11 s (27 atoms, 84 k-points, spin-polarised, light settings) to 36 s (54 atoms, 48 k-points, spin-polarised, light settings) on 16 vCPUs, summing to 3.1 min.", "Our DFT code, r²SCAN relaxation (27 atoms, 180 k-points, 7 steps): 14 s on 16 vCPUs (AMD EPYC).", "Our DFT code, r²SCAN single point with band energies (27 atoms, 243 k-points, bands at 120 k-points): 32 s on 16 vCPUs (Intel Xeon).", "Our DFT code, r²SCAN single point with density of states (27 atoms, 84 k-points, 672-point k-mesh for the density of states): 23 s on 16 vCPUs (Intel Xeon).", "Our DFT code, r²SCAN+SOC single point with density of states (27 atoms, 84 k-points, 672-point k-mesh for the density of states): 83 s on 16 vCPUs (Intel Xeon).", "Together these used 98 vCPU-minutes."]}}